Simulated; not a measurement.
{"formula": "MnBPO4(OH)2", "space_group": "P3_221", "property": "band gap", "method": {"name": "HSE06, without phonons or spin–orbit coupling", "program": "dft"}, "notes": ["The least direct gap is taken within one spin.", "Excitations within a partly filled d shell can absorb light far below this gap.", "The remaining notes are on the crystal's structure and ground state.", "r²SCAN+U can choose the wrong magnetic order, or give one to a crystal that really has none."], "structure": {"cell": {"a": 7.559, "c": 12.937}, "sites": [["Mn", "3a", 0.123, 0, "2/3"], ["Mn", "3b", 0.2557, 0, "1/6"], ["H", "6c", 0.024, 0.6262, 0.733], ["H", "6c", 0.285, 0.5995, 0.9291], ["B", "6c", 0.2404, 0.5483, 0.4621], ["P", "6c", 0.0881, 0.3334, 0.0986], ["O", "6c", 0.0137, 0.2248, 0.6657], ["O", "6c", 0.0453, 0.4571, 0.5173], ["O", "6c", 0.0773, 0.8658, 0.5101], ["O", "6c", 0.1544, 0.7507, 0.7249], ["O", "6c", 0.2087, 0.5852, 0.8659], ["O", "6c", 0.2454, 0.7146, 0.3975]], "relaxed_in": "r²SCAN+U (U = 1.7 eV on Mn)", "starting_structure": "a measured one from the Crystallography Open Database"}, "values": {"band_gap_eV": 5.86, "gap_type": "between opposite spins", "valence_top_at": "H", "conduction_bottom_at": "Γ", "least_direct_gap_eV": 6.02, "least_direct_gap_at": "Γ", "sizes_of_the_largest_moments_within_atomic_spheres_μB": {"Mn": 4.33}}, "ground_state": {"method": "r²SCAN+U", "program": "dft", "energy_above_hull_meV_per_atom": 0, "band_gap_eV": 4.75, "magnetic_order": "ferrimagnetic"}, "notes_on_the_results": {"notes": ["The valence top is in the spin of the positive moments, and the conduction bottom in the other.", "The remaining notes are on the crystal's structure and ground state.", "Its opposed Mn moments are equal, as in an antiferromagnet, and it counts as ferrimagnetic only because no symmetry relates their sites."], "on_the_method": {"known_error": "We have no test on such salts of divalent manganese, and in our tests on ten ionic halides without moments, to which it gave 4 to 6 eV, HSE06 was 1.1 to 2.6 eV narrower than the measured band gap."}}, "run_times": {"this_property": ["HSE06 single point with band energies (66 atoms, 9 k-points, bands at 4 k-points, spin-polarised): 4.5 min on 32 vCPUs (Intel Xeon)."]}}